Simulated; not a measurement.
{"formula": "Ca2PbCl6", "space_group": "P-31m", "property": "refractive index and optical absorption", "method": {"name": "r²SCAN+rVV10 by independent particles, moved to HSE06's gap, without excitons, local fields, phonons or spin–orbit coupling", "program": "dft", "known_error": "In our tests on 54 crystals with direct gaps over 1.2 eV, it missed the refractive index measured below the gap by 3% on average, while Abbe numbers were about a quarter too high, and absorption near the edge was often only half the measured."}, "notes": ["If p, d or f levels of Pb form a band edge, spin–orbit coupling mixes them, which can shrink the spread between polarisations.", "The onsets share the error of HSE06's gap. In our tests on ten halides of Tl or Pb, HSE06 without spin–orbit coupling missed the measured gap by 0.3 eV on average, either way.", "In our tests on five halides of Tl or Pb, HSE06's gap with the coupling was 0.4 to 1.0 eV narrower than the measured one.", "The remaining notes are on the crystal's structure and ground state.", "Without spin–orbit coupling, the gap in r²SCAN+rVV10 of a halide of Tl or Pb is typically about 10% too narrow.", "With spin–orbit coupling a gap in r²SCAN+rVV10 is usually too narrow, so it needn't be nearer the real one than the gap without."], "caution": "Some of these results are doubtful; see the notes after them.", "structure": {"cell": {"a": 6.997, "c": 6.094}, "sites": [["Ca", "2c", "1/3", "2/3", 0], ["Pb", "1b", 0, 0, 0.5], ["Cl", "6k", 0.3494, 0, 0.2447]], "relaxed_in": "r²SCAN+rVV10", "starting_structure": "a calculated one from the Alexandria database"}, "values": {"refractive_index_at_long_wavelengths": 1.8, "electronic_permittivity": 3.25, "refractive_index_at_589_nm": 1.84, "refractive_index_at_589_nm_by_polarisation": {"across c": 1.85, "along c": 1.82}, "birefringence_at_long_wavelengths": 0.028, "birefringence_at_589_nm": 0.03, "abbe_number": 29, "onset_of_direct_absorption_at_1_per_μm_eV": 5.32, "onset_above_band_gap_eV": 0.07, "onset_of_direct_absorption_at_10_per_μm_eV": 5.61, "direct_absorption_at_589_nm_per_μm": 0, "efficiency_of_an_ideal_solar_cell_0.5_μm_thick_by_direct_absorption_percent": 0.0}, "ground_state": {"method": "r²SCAN+rVV10", "program": "dft", "energy_above_hull_meV_per_atom": 36, "magnetic_order": "none"}, "notes_on_the_results": {"notes": ["Every transition is moved up by 0.60 eV, which makes the least direct gap 5.25 eV, as in HSE06. That is also its band gap.", "The transition across r²SCAN+rVV10's least direct gap, at A, is allowed: its Kane energy 2|p|²/m is 1.32 eV, as a mean over polarisations (0.00 across c and 3.9 along c).", "Some polarisation reaches 1 per μm at 5.26 eV, and at 5.53 eV all of them do, a spread of 0.27 eV. By axis, it is first reached at 5.53 eV across c and 5.26 eV along c.", "Up to 12 eV, the mean ε₂, smoothed by 0.1 eV, has peaks of 4.8 at 5.9 eV, 5.0 at 7.1 eV and 3.5 at 10.1 eV.", "Spin–orbit coupling, which is left out, narrows the least direct gap by 0.91 eV, and may move the onsets by as much."]}, "run_times": {"this_property": ["HSE06 single point with band energies (9 atoms, 3×3×3 k-mesh, bands at 6 k-points): 22 s on 16 vCPUs (Intel Xeon).", "r²SCAN+rVV10 single point with independent-particle optics (9 atoms, 80 k-points, 95 bands, k·p interpolation between the k-points): 61 s on 4 vCPUs (Intel Xeon).", "r²SCAN+rVV10 single point with independent-particle optics (9 atoms, 80 k-points, 1 k-point for the optics, 36 empty bands): 25 s on 4 vCPUs (Intel Xeon).", "Together these used 12 vCPU-minutes."]}}